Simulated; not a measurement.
{"formula": "CaLa8S12", "space_group": "Cc", "property": "band gap", "method": {"name": "HSE06, without phonons or spin–orbit coupling", "program": "dft", "known_error": "In our tests HSE06 closed several narrow gaps, of up to 0.3 eV, and an optical one of 0.75 eV. A zero can also be false where the real crystal has a lower symmetry."}, "notes": ["The calculation keeps the crystal's symmetry, so it could miss a gap that needs orbitals or charges to order, or atoms to pair."], "values": {"band_gap_eV": 0.0}, "structure": {"cell": {"a": 12.373, "b": 12.374, "c": 14.491, "beta": 115.31}, "sites": [["Ca", "4a", 0.0007, 0.0609, -0.0003], ["La", "4a", 0.0401, 0.1838, 0.3338], ["La", "4a", 0.0624, 0.1251, 0.7497], ["La", "4a", 0.1684, 0.4392, 0.8326], ["La", "4a", 0.2077, 0.3102, 0.1665], ["La", "4a", 0.2316, 0.3777, 0.5808], ["La", "4a", 0.3294, 0.061, 0.6666], ["La", "4a", 0.3759, 0.186, 0.0005], ["La", "4a", 0.3988, 0.1292, 0.4178], ["S", "4a", 0.0034, 0.4281, 0.3818], ["S", "4a", 0.049, 0.5002, 0.1159], ["S", "4a", 0.0893, 0.1796, 0.5503], ["S", "4a", 0.113, 0.2445, 0.9518], ["S", "4a", 0.1655, 0.0744, 0.2126], ["S", "4a", 0.217, 0.0035, 0.4503], ["S", "4a", 0.2511, 0.3224, 0.3822], ["S", "4a", 0.2799, 0.2503, 0.7853], ["S", "4a", 0.3399, 0.425, 0.0475], ["S", "4a", 0.3798, 0.4967, 0.2846], ["S", "4a", 0.421, 0.1739, 0.2172], ["S", "4a", 0.444, 0.2473, 0.6192]], "relaxed_in": "r²SCAN", "starting_structure": "a guess, made by putting other elements into another crystal's structure, and relaxing or resizing it with learned potentials"}, "ground_state": {"method": "r²SCAN", "program": "dft", "energy_above_hull_meV_per_atom": 24, "band_gap_eV": 0.0, "magnetic_order": "none"}, "notes_on_the_results": {"notes": ["The remaining notes are on the crystal's structure and ground state.", "The ground state's Fermi level lies about 0.4 eV above a gap of about 2.4 eV, with 4 electrons between them for every 42 atoms."]}, "run_times": {"this_property": ["HSE06 single point with band energies (42 atoms, 9 k-points, bands at 10 k-points): 1.8 min on 32 vCPUs (AMD EPYC)."]}}